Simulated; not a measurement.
{"formula": "ZrPt", "space_group": "Cmcm", "property": "relaxed structure and ground state", "method": {"name": "OFR2", "program": "VASP 6.6.1", "in_general": "The crystal is relaxed with density functional theory in VASP, a plane-wave PAW code, using OFR2, a meta-GGA functional that takes the density's Laplacian in place of the orbitals' kinetic energy, with spin. DFT starts from a learned potential's guess (PET-MAD or PET-OMat) where that lies near the starting structure, and from the starting structure too where the guess goes far. A few collinear magnetic orders are tried wherever a moment survives, and the relaxation keeps the starting symmetry unless such an order lowers it. All this is at 0 K, for perfectly ordered crystals, without zero-point energy, spin–orbit coupling, a Hubbard U or long-range dispersion forces. VASP gives the energies, forces and stresses, and our own optimiser moves the atoms and the cell, with the stress corrected for the finite cutoff. In our tests 14 of 17 magnets with up to four atoms gave a result, for 4 to 38 core-hours each, and most larger ones hadn't after three hours on 16 CPUs. Its stress missed its energy's slope by enough to move the volumes of elemental H, Mn and Fe by 4 to 5%, and its forces on Zr were noisy by up to 0.08 eV/Å. Two elements that it doesn't take here converged in it to energies that seem too low by over 0.1 eV per atom, and a compound could do the same.", "caveats": ["In our tests this functional took one or more elements, which it isn't run on, to energies that seem too low by over 0.1 eV per atom. A compound could do the same."]}, "values": {"volume_Å3_per_atom": 18.87, "density_g_per_cm3": 12.6, "formation_energy_eV_per_atom": -1.185, "band_gap_eV": 0.0, "magnetic_order": "none"}, "structure": {"cell": {"a": 3.432, "b": 10.336, "c": 4.256}, "sites": [["Zr", "4c", 0, 0.1414, 0.25], ["Pt", "4c", 0, 0.4076, 0.25]], "relaxed_in": "OFR2", "starting_structure": "a calculated one from the Materials Project", "before_relaxation": {"space_group": "Cmcm", "cell": {"a": 3.433, "b": 10.407, "c": 4.282}, "sites": [["Zr", "4c", 0, 0.1413, 0.25], ["Pt", "4c", 0, 0.4077, 0.25]]}}, "notes_on_the_results": {"notes": ["Relaxed ZrPt: space group Cmcm, 4 atoms in the primitive cell, 18.87 Å³ per atom, 12.60 g/cm³", "Neighbours: Zr has 7 Pt (1 at 2.75, 4 at 2.78 and 2 at 2.96 Å) and 8 Zr (2 at 3.43, 4 at 3.54 and 2 at 3.62 Å). Pt has 7 Zr (1 at 2.75, 4 at 2.78 and 2 at 2.96 Å) and 2 Pt at 2.86 Å.", "Formation energy: −1.185 eV per atom, from hcp Zr (space group P6_3/mmc) and fcc Pt (space group Fm-3m).", "Magnetism: no moments. No lower state came from starting with parallel spins.", "Band gap (OFR2): none, so it is a metal. The density of states at the Fermi level, averaged over about 0.1 eV, is 0.40 per eV per atom."]}, "run_times": {"this_calculation": ["VASP, OFR2 single point, 3 runs (4 atoms, light settings): from 22 min (324 k-points) to 35 min (324 k-points, spin-polarised) on 4 vCPUs (AMD EPYC), summing to 87 min.", "The learned potential PET-OMat, finite-difference Hessian to precondition DFT's relaxation, 2 runs (4 atoms): 12 to 13 s each on 4 vCPUs (AMD EPYC).", "VASP, OFR2 relaxation, 2 runs (4 atoms): 24 min (240 k-points, 8 steps) and 44 min (1,536 k-points, 10 steps) on 16 vCPUs (AMD EPYC).", "VASP, OFR2 single point with band energies (4 atoms, 576 k-points, bands at 262 k-points): 19 min on 16 vCPUs (AMD EPYC).", "Together these used 29 vCPU-hours."]}}